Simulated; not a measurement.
{"formula": "CuSO4", "space_group": "Pnma", "property": "relaxed structure and ground state", "method": {"name": "PBE", "program": "dft", "in_general": "The crystal is relaxed with density functional theory in a plane-wave PAW code, using PBE, a GGA functional, with spin. DFT starts from a learned potential's guess (PET-MAD or PET-OMat) where that lies near the starting structure, and from the starting structure too where the guess goes far. A few collinear magnetic orders are tried wherever a moment survives, and the relaxation keeps the starting symmetry unless such an order lowers it. All this is at 0 K, for perfectly ordered crystals, without zero-point energy, spin–orbit coupling, a Hubbard U or long-range dispersion forces."}, "values": {"volume_Å3_per_atom": 12.19, "density_g_per_cm3": 3.62, "formation_energy_eV_per_atom": -1.023, "band_gap_eV": 0.49, "least_direct_gap_eV": 0.6, "magnetic_order": "antiferromagnetic", "net_spin_moment_μB_per_formula_unit": 0.0, "largest_atomic_spin_moment_μB": 0.57}, "structure": {"cell": {"a": 8.434, "b": 6.842, "c": 5.068}, "sites": [["Cu", "4a", 0, 0, 0], ["S", "4c", 0.1855, 0.25, 0.4303], ["O", "4c", 0.1244, 0.25, 0.6996], ["O", "4c", 0.3705, 0.25, 0.4314], ["O", "8d", 0.1417, 0.0678, 0.2865]], "relaxed_in": "PBE", "starting_structure": "a measured one from the Crystallography Open Database", "before_relaxation": {"space_group": "Pnma", "cell": {"a": 8.409, "b": 6.709, "c": 4.833}, "sites": [["Cu", "4a", 0, 0, 0], ["S", "4c", 0.1836, 0.25, 0.4498], ["O", "4c", 0.1293, 0.25, 0.7353], ["O", "4c", 0.3646, 0.25, 0.4385], ["O", "8d", 0.1328, 0.0674, 0.3083]]}}, "measured": ["Measured at an unlisted temperature: a = 8.409 Å, b = 6.709 Å and c = 4.833 Å (Wildner and Giester, Mineralogy and Petrology, 1988; COD 9009830). The relaxed volume is 7.3% larger. In the measured cell, the relaxed fractional coordinates put every atom within 0.18 Å of its measured place."], "notes_on_the_results": {"notes": ["Relaxed CuSO₄: space group Pnma, 24 atoms in the primitive cell, 12.19 Å³ per atom, 3.62 g/cm³", "Neighbours: Cu has 6 O (2 at 1.94, 2 at 2.06 and 2 at 2.52 Å) [CuO₆ octahedron, uneven bonds, angles 76 to 104°]. S has 4 O (1 at 1.46, 2 at 1.49 and 1 at 1.56 Å). O1 has 1 S at 1.46 Å and 2 Cu at 2.52 Å. O2 has 1 S at 1.56 Å and 2 Cu at 2.06 Å. O3 has 1 S at 1.49 Å and 1 Cu at 1.94 Å (S–O–Cu 136°). The shortest Cu–Cu distance is 3.42 Å.", "Formation energy: −1.023 eV per atom, from fcc Cu (space group Fm-3m), orthorhombic S₈ (space group Fddd) and O₂ molecules.", "Magnetism: antiferromagnetic, with no net moment. Spins are opposed in all of the Cu–Cu pairs at 3.42 Å and in none at 4.92 Å. The spins form alternating (010) layers, 3.4 Å apart. The moments within atomic spheres, whose radii are about 0.4 of each atom's shortest bond and so grow with it, are Cu ±0.57 μB.", "This is the lowest state found from 16 collinear starts. On the structure relaxed from parallel spins, rougher runs with fewer k-points give the states these energies in meV per Cu, by the share of Cu–Cu pairs that are opposed: this order (all at 3.39 Å, none at 4.93 Å and none at 5.01 Å), −34; all at 3.39 Å, half at 4.93 Å and all at 5.01 Å, −32; all at 3.39 Å, half at 4.93 Å and none at 5.01 Å, −29; all at 3.39 Å, all at 4.93 Å and none at 5.01 Å, −24; parallel, 0. With each relaxed and with the full k-points, this state lies 39 meV per Cu below parallel spins. The list leaves out further states, from −24 up. In the list, the state at 0 is a metal.", "Band gap (PBE): 0.49 eV, indirect, from Γ to the zone-boundary point k = (0, 0.5, 0). The least direct gap is 0.60 eV, at a point near k = (0.23, 0.23, 0.02). Here k is in the reciprocal axes of the conventional cell."]}, "run_times": {"this_calculation": ["PBE single point, 7 runs (24 atoms): from 8 s (72 k-points, light settings) to 30 s (90 k-points, spin-polarised, light settings) on 4 vCPUs (AMD EPYC), summing to 2.5 min.", "PBE single point, 16 runs (spin-polarised): from 6 s (24 atoms, 72 k-points, light settings) to 43 s (24 atoms, 144 k-points) on 16 vCPUs, summing to 5.4 min.", "PBE relaxation, 2 runs (24 atoms, spin-polarised): 2.1 min (72 k-points, 10 steps) and 2.7 min (144 k-points, 9 steps) on 16 vCPUs (Intel Xeon).", "PBE single point with band energies, 2 runs (24 atoms, 144 k-points, spin-polarised): 20 s (bands at 40 k-points) and 34 s (bands at 153 k-points) on 16 vCPUs (AMD EPYC).", "Together these used 3.1 vCPU-hours."]}}